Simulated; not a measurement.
{"formula": "HTeO3", "space_group": "Pna2_1", "property": "point defect", "of": {"defect": "Cl on O's site", "site": ["O", "4a", 0.2323, 0.0048, 0.6764]}, "method": {"name": "r²SCAN+rVV10 supercell at one k-point, searched from several starting structures in PBEsol, corrected for its size, and set against HSE06's band edges", "program": "VASP 6.6.1, with our DFT code for the band edges and the permittivity, and pydefect 0.10.1 for the correction"}, "notes": ["Charges from +1 to −1 were calculated, in a supercell of 80 atoms whose images lie 9.3 Å apart. There, at one mean-value k-point, away from Γ, VASP relaxed twelve defect structures with PBEsol, and then, with r²SCAN+rVV10, the best at each charge that the defect held. A relaxation stops, often at its first step in the second functional, once it is predicted to gain under 4 meV more in the first or 8 meV in the second, and that gain is counted. One that runs out of steps may have up to 50 meV left. The size correction (after Kumagai and Oba) uses a static permittivity of 9.2 to 14.8 by axis. Of three sites it is on the one that is lowest at a charge of +1, by 0.02 and 0.25 eV in PBEsol. Its other charges were started only there, and on another site its levels may differ. Of the six sites that O has, only three were calculated.", "Only the nearest neighbours are listed, so longer bonds may be left out.", "The remaining notes are on the crystal's structure and ground state.", "The gap in r²SCAN+rVV10 is typically 20 to 30% too narrow, by our tests."], "caution": "Some of these results are doubtful; see the notes after them.", "structure": {"cell": {"a": 12.017, "b": 8.018, "c": 4.726}, "sites": [["H", "4a", 0.2224, 0.1145, 0], ["H", "4a", 0.2495, 0.385, 0.1966], ["Te", "4a", 0.0603, 0.6404, 0.0437], ["Te", "4a", 0.1104, 0.0343, 0.4099], ["O", "4a", 0.0152, 0.9073, 0.6687], ["O", "4a", 0.0492, 0.546, 0.4057], ["O", "4a", 0.0762, 0.2349, 0.6123], ["O", "4a", 0.1484, 0.838, 0.2204], ["O", "4a", 0.209, 0.1693, 0.1837], ["O", "4a", 0.2323, 0.0048, 0.6764]], "relaxed_in": "r²SCAN+rVV10", "starting_structure": "a calculated one from the Materials Project"}, "values": {"stable_charges": null, "transition_levels": null, "formation_energy_with_fermi_level_at_valence_band_top_eV": null, "formation_energy_with_fermi_level_in_mid_gap_eV": null}, "ground_state": {"method": "r²SCAN+rVV10", "program": "our DFT code", "energy_above_hull_meV_per_atom": 0, "magnetic_order": "none"}, "notes_on_the_results": {"notes": ["The band edges are HSE06's, by our DFT code, 4.0 eV apart. Aligned by the mean electrostatic potential, HSE06's valence-band top lies 0.57 eV below r²SCAN+rVV10's, and its conduction-band bottom 0.36 eV above r²SCAN+rVV10's, whose gap is 3.03 eV with the supercell's settings. These values leave out spin–orbit coupling, which hardly changes the ground state's gap. Unless it is said below, a deep level stays put while those edges move, so its depth changes by that edge's shift.", "The defect's levels aren't settled, since at a charge of −1 a run didn't finish or didn't settle.", "The study goes on without counting those runs of the defect, so none of the numbers below is settled. As the Fermi level rises through the gap, the defect's charge goes from +1 to −1. (+1/−1) lies 2.65 eV above the valence-band top and 1.32 eV below the conduction-band bottom. It takes more than one electron at once (negative U), and there the charge 0 lies 0.15 eV higher. A missing state could only deepen the donor level.", "At a charge of +1, it has 2 H at 1.92 to 2.01 Å, where O had 2 H at 0.99 to 1.77 Å, and lies 0.4 Å off the site, and one H atom has moved 1.2 Å away from the defect's site. At a charge of −1, it has 2 H at 1.82 to 2.02 Å, where O had 2 H at 0.99 to 1.77 Å, and lies 0.8 Å off the site, and one H atom has moved 1.3 Å away from the defect's site.", "Formation energy, not settled: 2.02 eV with the Fermi level in mid-gap (0.04 eV at the valence-band top and 1.37 eV at the conduction-band bottom), with chemical potentials, counted from the elements at 0 K, of −1.20 eV for Cl and −0.95 eV for O, in equilibrium with Cl₂ gas at 1000 K and 1 bar, solid H₂O from the Materials Project and solid TeO₂ from the Materials Project. By these energies the crystal can't form from H₂ and O₂ at 1000 K and 1 bar (−0.71 eV for H and −1.10 eV for O), so the growth that needs the least of those gases is taken, whether or not it is the best.", "At a charge of −1 the defect can capture a hole from the valence-band top, which frees 2.50 eV. Its luminescence isn't settled, since its levels aren't, so these numbers are only for information. The atoms then move, by 3.1 amu^½ Å in mass-weighted distance, and give 0.90 eV to phonons, so the emission peaks at 1.60 eV. Of that relaxation, 0.26 eV is the correction for the cell's size, mostly for the ions' polarisation beyond it. The motion and its forces are only those within the cell. By the forces that set off that motion, the phonons' mean energy is 75 meV, and so the Huang–Rhys factor is 12. That makes the band 0.61 eV wide at half its height in the cold, and 0.65 eV at 300 K. The two states' parabolas cross 0.72 eV up, which is the classical barrier to capture without light. Any error in HSE06's gap passes into these energies. This capture is at the level (0/−1), 2.50 eV above the valence-band top and 1.46 eV below the conduction-band bottom. That isn't among the levels above, since the state at a charge of 0 misses being stable by 0.15 eV where it comes nearest. In that state, with one unpaired electron and 75% of the atoms' spin on one Te, three O and one Cl, it has 2 H at 1.84 to 2.02 Å, where O had 2 H at 0.99 to 1.77 Å, and lies 0.6 Å off the site, and one H atom has moved 1.3 Å away from the defect's site.", "At a charge of −1 at least one starting structure didn't settle, or rearranged the whole cell, and is left out.", "The remaining notes are on the crystal's structure and ground state.", "Only estimates put some other structures of this formula higher, so one may still be lower. They rest partly on a stored DFT result in our DFT code's r²SCAN+D4, shifted by a fit to the scale of our DFT code's r²SCAN+rVV10, and partly on a structure that a learned potential relaxed, and DFT didn't."], "on_the_method": {"known_error": "Twenty donors' levels were 0.15 eV from measured ones on average, but the seven deeper than 0.1 eV were 0.4 off and the worst 1.4; formation energies were 0.5 eV off for Schottky and Frenkel pairs, nearly all in halides, and a like calculation of neutral oxygen vacancies was 0.8 eV off."}}, "run_times": {"this_property": ["Our DFT code, r²SCAN single point (40 atoms, 24 k-points): 26 s on 4 vCPUs (AMD EPYC).", "Our DFT code, r²SCAN single point (40 atoms, 96 k-points): 20 s on 16 vCPUs (AMD EPYC).", "Our DFT code, r²SCAN single point with band energies, 4 runs (40 atoms): from 10 s (24 k-points, bands at 7 k-points) to 26 s (24 k-points, bands at 44 k-points) on 16 vCPUs, summing to 62 s.", "Our DFT code, HSE06 single point with band energies (40 atoms, 18 k-points, bands at 2 k-points): 4.5 min on 16 vCPUs (Intel Xeon).", "Our DFT code, r²SCAN DFPT Γ-point phonons, permittivity and Born charges with their ground state (40 atoms, 24 k-points, further k-points of its own for the field's response): 4.7 min on 16 vCPUs (Intel Xeon).", "pydefect, finite-size charge corrections, 10 runs: 2 to 3 s each on 4 vCPUs (AMD EPYC), summing to 24 s.", "Its runs, timed or not, include those on the perfect crystal, and any on an element, but not those behind its hull of competing phases."]}}